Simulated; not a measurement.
{"formula": "FeRh6Pt2", "space_group": "P4_2/mnm", "property": "magnetic ground state among collinear orders", "method": {"name": "r²SCAN", "program": "dft", "known_error": "On metals of V to Ni other than oxides and halides in our tests, it told rightly whether a magnet has a net moment or is an antiferromagnet in 82 of 96, made strong magnets' net moments 14% too large on average, and gave moments to 13 of 22 that have no magnetic order. Its competing phases and elements may have used any of our builds. Put on one zero, their energies agreed within 0.13 meV per atom in nine of ten, but about one magnetic run in fifty ended in another state."}, "notes": ["The moments are spins alone, and a site's is that within a sphere whose radius is about 0.4 of its atom's shortest bond.", "A label such as Rh1 counts that element's sites, in the structure's order.", "The values with spin–orbit coupling rest on a further run, with no atom moved and the spins started along c. All the others leave it out.", "r²SCAN puts the magnetic metals Cr, Fe and Co too low in energy beside many of their compounds, so one that has been made can seem unstable, most of all where that element is among its competing phases.", "Plain r²SCAN's moments in the antiferromagnetic metals that we tested were about right where the measured ones are large, but 1 to 2 μB too high where those are about 2 μB or less. Plain r²SCAN also gives moments, small or large, to many metals that have no magnetic order."], "caution": "Some of these results are doubtful; see the notes after them.", "values": {"magnetic_order": "antiferromagnetic", "kind_of_order_is_decided_in_this_method": true, "net_moment_μB_per_formula_unit": 0.0, "site_moments_μB": {"Fe": [3.4, -3.4], "Rh1": [0.2, -0.2], "Pt": [0.09, -0.09]}, "with_spin_orbit": {"sizes_of_spin_moments_μB": {"Fe": 3.39, "Rh": {"from": 0.03, "to": 0.19}}}, "without_it_on_the_same_k_points": {"sizes_of_spin_moments_μB": {"Fe": 3.4, "Rh": {"from": 0.03, "to": 0.19}}}, "list_of_orders": [{"order": "the ground state's order (spins opposed in none of the Fe–Fe pairs at 3.82 Å and all at 6.05 Å)", "energy_meV_per_magnetic_atom": -34}, {"order": "spins opposed in none of the Fe–Fe pairs at 3.82 Å and half at 6.05 Å", "energy_meV_per_magnetic_atom": -18.6}, {"order": "parallel spins", "energy_meV_per_magnetic_atom": 0}, {"order": "spins opposed in all of the Fe–Fe pairs at 3.82 Å and half at 6.05 Å", "energy_meV_per_magnetic_atom": 28}]}, "structure": {"cell": {"a": 8.114, "c": 3.818}, "sites": [["Fe", "2a", 0, 0, 0], ["Rh", "4f", 0.3349, 0.3349, 0], ["Rh", "8i", 0.0019, 0.3338, 0], ["Pt", "4g", 0.3364, 0.6636, 0]], "relaxed_in": "r²SCAN", "starting_structure": "a calculated one from the Alexandria database"}, "ground_state": {"method": "r²SCAN", "program": "dft", "energy_above_hull_meV_per_atom": 44}, "notes_on_the_results": {"notes": ["By their coarse meshes of k-points, the list's energies can be several meV off.", "Spins are parallel out to 3.82 Å, and opposed in all of the Fe–Fe pairs at 6.05 Å and in none at 7.64 Å. The spins form alternating (100) layers, 4.1 Å apart.", "This is the lowest state found from five collinear starts. The list's distances and energies, per Fe, are from rougher runs with fewer k-points, on the structure relaxed from parallel spins. With the two compared states relaxed and with the full k-points, this state lies 30 meV per Fe below parallel spins. The list leaves out the state without moments, which lies at +1406."]}}